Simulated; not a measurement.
{"formula": "RuIn3", "space_group": "P4_2/mnm", "property": "point defect", "of": {"defect": "Ge on In's site", "site": ["In", "4c", 0, 0.5, 0]}, "method": {"name": "DD-RSH-CAM supercell at one k-point, with the atoms held where r²SCAN left them after a search in PBEsol, and corrected for its size", "program": "VASP 6.6.1, with our DFT code for the band gap and the permittivities, and pydefect 0.10.1 for the correction", "known_error": "Seventeen donors' levels were 0.19 eV from measured ones on average, but the six deeper than 0.1 eV were 0.4 off and the worst 1.7."}, "notes": ["Charges from +1 to −1 were calculated, in a supercell of 48 atoms whose images lie 9.9 Å apart. There, at one mean-value k-point, away from Γ, VASP relaxed nine defect structures with PBEsol, and then, with r²SCAN, the best at each charge that the defect held. A relaxation stops, often at its first step in the second functional, once it is predicted to gain under 4 meV more in the first or 8 meV in the second, and that gain is counted. One that runs out of steps may have up to 50 meV left. The size correction (after Kumagai and Oba) uses a static permittivity of 35 to 39 by axis. Of two sites it is on the one that is lowest at a charge of +1, by 0.10 eV in PBEsol. Its other charges were started only there, and on another site its levels may differ.", "This method can miss carriers that trap themselves on low-spin Co in its oxides, so it may miss one on Ru here, and a shallow level may in truth be deep.", "A DX centre isn't ruled out, since the search has missed that deep state of charge −1 in other such donors. Only the nearest neighbours are listed, so longer bonds may be left out.", "A shallow level's depth isn't the hybrid's own, since the model takes its mass and permittivity from the study in r²SCAN.", "The remaining notes are on the crystal's structure and ground state.", "In an intermetallic compound, boride, carbide or silicide of a transition metal, the gap in r²SCAN can be too wide as well as too narrow."], "caution": "Some of these results are doubtful; see the notes after them.", "structure": {"cell": {"a": 7.023, "c": 7.298}, "sites": [["Ru", "4f", 0.1561, 0.1561, 0], ["In", "4c", 0, 0.5, 0], ["In", "8j", 0.3449, 0.3449, 0.2636]], "relaxed_in": "r²SCAN", "starting_structure": "a calculated one from the Materials Project"}, "values": {"host_band_gap_eV": 0.37, "stable_charges": [1, 0], "transition_levels": [{"charges": "+1/0", "above_valence_band_eV": 0.37, "below_conduction_band_eV": 0.0, "kind": "shallow donor"}]}, "ground_state": {"method": "r²SCAN", "program": "our DFT code", "energy_above_hull_meV_per_atom": 0, "magnetic_order": "none"}, "notes_on_the_results": {"notes": ["VASP then ran DD-RSH-CAM on two of the defect's structures and on the perfect cell, with the atoms held. Those are the states that were stable in r²SCAN or might become so, and the hybrid hasn't tested any other charge. The valence-band top is the perfect cell's highest level, moved by r²SCAN's step from its k-point to the true top, and the gap of 0.4 eV is DD-RSH-CAM's by our DFT code. DD-RSH-CAM's share of exact exchange falls from 100% at short range to 5% at long range, which is the inverse of the crystal's electronic permittivity, and is half way between at 0.4 Å. Where a band edge is made of d levels whose shell isn't full, DD-RSH-CAM's gap can be far too wide: by 1 to 3 eV in the monoxides from MnO to NiO (Liu et al., 2020, J. Phys.: Condens. Matter 32, 015502). In our tests it is 0.7 eV too wide in TiO₂, whose shell is empty, and in LiCoO₂, whose cobalt has no moment, it is 6.5 eV where HSE06 gives 4.2.", "As the Fermi level rises through the gap, the defect's charge goes from +1 to 0. (+1/0) is shallow: no deeper state of its electron was found, and a hydrogen-like model with a calculated band mass of 0.74 free-electron masses binds it by under 0.01 eV. No negative state was found to be stable in the gap.", "Counting from the valence-band top, the study from r²SCAN's energies, in HSE06's gap of 0.6 eV, has (+1/0) shallow, under 0.01 eV from the conduction-band bottom by a hydrogen-like model.", "At a charge of +1, it has 2 Ru at 2.43 Å and 4 In at 3.16 Å, where In had 2 Ru at 2.65 Å and 4 In at 3.17 Å.", "In DD-RSH-CAM some of the charge is in a band at a charge of 0, so that state is left out.", "These further numbers aren't settled. A state at a charge of 0 isn't counted, since some of the charge is in a band. If it is counted, then by DD-RSH-CAM's own states, at +1 and 0, (+1/0) lies 0.03 eV inside the conduction band. The energy of so spread an electron depends on the cell. At its one k-point, the perfect crystal's lowest empty level lies 0.32 eV above the conduction-band bottom, and the electron gains up to 0.09 eV by exchange with itself."]}, "run_times": {"this_property": ["Our DFT code, r²SCAN DFPT permittivity and Born charges with their ground state (16 atoms, 108 k-points, 108-point k-mesh for the density and further k-points of its own for the field's response): 41 s on 16 vCPUs (AMD EPYC).", "Our DFT code, RPA@r²SCAN dielectric matrix at one q-point with its ground state (16 atoms, 2 k-points, 1,502 empty bands, 150 eV screening cutoff): 52 s on 16 vCPUs (AMD EPYC).", "Our DFT code, DD-RSH-CAM single point (16 atoms, 54 k-points): 89 s on 16 vCPUs (AMD EPYC).", "Our DFT code, DD-RSH-CAM's screened stand-in single point with band energies (16 atoms, 54 k-points, bands at 7 k-points): 4.3 min on 16 vCPUs (AMD EPYC).", "Our DFT code, r²SCAN single point (16 atoms, 36 k-points): 10 s on 4 vCPUs (AMD EPYC).", "Our DFT code, HSE06 single point with band energies (16 atoms, 54 k-points, bands at 7 k-points): 4.2 min on 16 vCPUs (AMD EPYC).", "Our DFT code, r²SCAN single point with band energies (16 atoms, 54 k-points, bands at 4 k-points): 9 s on 4 vCPUs (AMD EPYC).", "Our DFT code, r²SCAN DFPT Γ-point phonons, permittivity and Born charges with their ground state (16 atoms, 108 k-points, 108-point k-mesh for the density and further k-points of its own for the field's response): 2.0 min on 16 vCPUs (AMD EPYC).", "pydefect, finite-size charge corrections, 9 runs: 2 s each on 4 vCPUs, summing to 18 s.", "Its runs, timed or not, include those on the perfect crystal, and the semilocal search for the defect's structures."]}}